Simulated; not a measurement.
{"material": "amorphous SiO₂/largely crystalline HfO₂ with an oxide layer of 50% Sc and 50% V", "family": "dipole layers between amorphous silica and largely crystalline hafnia", "design": {"dopant": "Sc", "codopant": "V", "share": 50}, "added_cations_1e14_per_cm2": {"Sc": 3.63, "V": 3.63}, "method": "Learned potentials made this structure. NEP89 quenched the two films, and PET-MAD relaxed them, and then, with every mass set to 25 u, melted the middle of the stack at 5000 K, held it at 3200 K for 4.5 ps, cooled it to 1400 K in 9 ps and then to 100 K, and relaxed it. r²SCAN at 500 eV (PAW, Γ point, dipole correction) then relaxed it for up to 12 steps, towards 0.12 eV/Å. Atoms tagged 0 stayed where the potentials put them, and those tagged 2 moved as one body. The undoped stacks' and crystalline oxides' values were calculated beforehand in the DFT code, with the same PAW files. A threshold shift is the vacuum step of a blank, which is the same stack with a layer of HfO₂, less this stack's.", "check_against_measurements": "This method missed its check: for six elements, differences between mean shifts were 0.32 V off, where 0.25 was allowed and predicting no change gives 0.44. That supports a large change's direction, and not its size. The other quantities are unchecked. Measured with Sc alone, in other stacks: −0.05 V for a whole film of its oxide, with fixed charge taken out (Adachi et al., ECS Transactions 11(4), 157, 2007). No measured shift was compared for V.", "limits": "There is no silicon channel, gate metal or fixed charge, and the layer was put at the interface by hand. The potentials have no explicit long-range electrostatics. PET-MAD's energies favour large dipoles more than r²SCAN's do, so it probably exaggerates differences between layers. The slab's free faces can set its gap. The melt's height is fixed by an assumed volume for each oxide, which the added thickness mostly repeats.", "note": "This is one small glass. Its step scatters from glass to glass by 0.6 to 1.2 V, depending on the layer, so only the mean of many is a prediction. A state's shares are as the DFT code divides it among the atoms, and another division would give other shares.", "zero_of_the_shifts": "The blank only adds HfO₂ to HfO₂, which should shift nothing, yet its vacuum step lies 0.26 ± 0.05 V from that of the stack with no layer, for an unknown cause. So the zero of these shifts is unsure by about that much, and those from the blank were mostly more negative than the measured ones. This layer's mean shift is negative from the blank and positive from the stack with no layer, so the calculation doesn't show which way it moves a threshold.", "threshold_shift_of_all_cells_V": {"mean": -0.174, "standard_error": 0.071, "cells": 126, "mean_from_the_stack_with_no_layer": 0.092}, "r2SCAN": {"vacuum_step_hafnia_less_silica_eV": -1.231, "slab_gap_eV": 2.535, "highest_filled_state_shares": {"Si": 0.0, "O": 0.94, "Hf": 0.06, "V": 0.0, "Sc": 0.0}, "lowest_empty_state_shares": {"Si": 0.0, "O": 0.26, "Hf": 0.01, "V": 0.69, "Sc": 0.03}, "threshold_shift_V": -0.552, "largest_force_left_eV_per_angstrom": 0.313, "dopants": {"Sc": {"effective_coordination_number": 4.53, "oxygen_bond_angstrom": 2.037, "share_of_its_oxygens_on_Si": 0.33, "share_of_its_oxygens_on_Hf": 0.4}, "V": {"effective_coordination_number": 3.64, "oxygen_bond_angstrom": 1.702, "share_of_its_oxygens_on_Si": 0.12, "share_of_its_oxygens_on_Hf": 0.44}}, "Si_O_Si_bridges": 44, "oxygens_on_one_Si": 8, "O_O_bonds": 0}, "structure_from_the_learned_potentials": {"cell_angstrom": [10.5, 10.5, 30.0], "elements": "Si Si Si O O Si O Si O O O O O Si O Si O Si O O O Si O O Si O O O O O Si Si Si O Si Si O Si O O O O Si O Si O O O O O Si Si O O O Si Si O O O Si O O Si O O O O O O O O O O Hf O Hf Hf Hf O O Hf O O O O O O Hf Hf O Hf Hf O O Hf Hf O O Hf Hf Hf O O O Hf O Hf O Hf Hf O O O O O Hf O O Hf O O O O O O O O O O Hf O O O O O Hf O O Hf O O O Hf O O V O O O O O O V V O V O Sc O O O Sc O Sc O Sc O", "tags": "011111111000010101011101111100100011001111100111110000000001000010010111211122221121122112212122121221212111221211121122111121211211222121222221111111111111111111111111", "positions_angstrom": [[6.223, 4.49, 6.849], [5.856, 4.276, 9.916], [8.334, 2.798, 10.824], [3.036, 2.127, 12.566], [8.644, 6.543, 13.382], [1.487, 5.685, 10.958], [9.741, 3.456, 10.415], [10.289, 6.691, 13.393], [2.103, 7.153, 10.628], [4.187, 0.811, 6.198], [7.568, 8.087, 6.3], [6.368, 3.982, 8.377], [7.666, 4.291, 6.101], [4.267, 9.68, 11.46], [9.73, 7.758, 7.781], [2.532, 1.518, 14.046], [4.166, 2.169, 8.393], [7.737, 10.17, 12.754], [9.373, 4.705, 8.036], [8.482, 2.259, 12.304], [0.369, 9.169, 11.599], [0.3, 9.687, 13.143], [4.89, 8.663, 6.654], [0.226, 5.612, 14.516], [7.288, 7.183, 12.755], [5.389, 5.827, 10.035], [7.338, 7.168, 11.134], [7.277, 10.29, 11.21], [3.679, 10.112, 8.492], [10.27, 10.38, 7.509], [7.494, 0.173, 9.627], [9.988, 9.17, 8.523], [6.169, 7.696, 7.109], [6.127, 0.39, 8.674], [6.022, 7.315, 10.181], [3.656, 3.51, 11.952], [9.416, 6.224, 5.752], [9.2, 7.764, 6.246], [7.723, 4.051, 14.776], [2.516, 4.643, 11.679], [3.784, 1.083, 15.055], [0.264, 8.195, 13.864], [1.552, 8.685, 10.594], [8.571, 9.499, 9.2], [10.389, 3.931, 9.048], [5.012, 8.387, 10.822], [8.13, 1.657, 9.68], [7.158, 3.92, 10.798], [1.002, 5.01, 9.576], [7.242, 8.713, 13.258], [9.216, 4.729, 6.405], [3.746, 9.859, 6.872], [6.428, 7.874, 8.733], [5.076, 3.48, 6.244], [2.205, 9.547, 6.331], [0.645, 10.102, 6.176], [0.906, 2.618, 6.506], [0.977, 9.071, 9.143], [0.717, 1.18, 5.704], [4.618, 3.441, 10.632], [3.995, 2.358, 6.772], [5.842, 6.102, 6.811], [2.51, 2.918, 6.38], [4.596, 0.791, 9.155], [4.652, 0.62, 10.753], [0.59, 2.769, 8.126], [10.373, 3.712, 5.829], [2.728, 9.624, 11.059], [10.183, 8.895, 5.48], [5.861, 6.522, 13.158], [1.841, 2.806, 14.791], [4.627, 4.046, 13.177], [9.631, 4.67, 22.697], [5.934, 8.084, 15.481], [8.076, 4.828, 19.33], [1.014, 8.674, 20.52], [0.882, 0.535, 22.99], [6.131, 8.444, 24.087], [2.627, 3.197, 24.09], [6.131, 9.918, 22.698], [4.597, 3.256, 20.162], [9.519, 2.046, 20.332], [6.13, 1.945, 22.505], [0.843, 1.254, 20.694], [4.342, 5.995, 20.848], [4.379, 1.901, 24.462], [0.881, 1.906, 24.462], [4.349, 0.797, 20.939], [5.995, 1.905, 20.416], [9.631, 3.199, 24.09], [2.632, 9.92, 22.704], [9.847, 7.638, 20.511], [6.128, 3.196, 24.089], [9.966, 3.812, 19.536], [0.881, 7.154, 24.463], [9.634, 8.448, 24.091], [4.536, 1.319, 17.262], [2.631, 1.948, 22.504], [4.678, 9.832, 16.74], [4.38, 0.534, 22.989], [4.378, 5.782, 22.983], [7.726, 9.88, 19.1], [6.134, 7.194, 22.5], [7.897, 0.681, 20.803], [7.877, 1.901, 24.461], [1.771, 4.623, 15.571], [6.122, 5.556, 19.06], [2.755, 1.965, 20.299], [7.882, 7.151, 24.456], [0.88, 5.787, 22.987], [6.058, 7.261, 20.336], [0.877, 4.348, 24.516], [7.617, 3.174, 20.294], [7.988, 4.473, 17.354], [0.286, 6.097, 11.977], [4.379, 4.342, 24.511], [1.008, 5.053, 18.766], [0.728, 6.059, 20.828], [9.637, 1.95, 22.506], [2.632, 8.446, 24.089], [2.552, 6.373, 19.008], [4.9, 3.306, 17.559], [7.849, 8.534, 20.573], [9.525, 8.967, 18.63], [7.879, 4.343, 24.512], [9.292, 1.576, 15.654], [9.633, 9.92, 22.703], [7.969, 6.061, 20.89], [2.251, 3.804, 19.686], [6.13, 4.668, 22.697], [2.73, 7.627, 20.498], [6.099, 0.809, 18.68], [4.382, 7.149, 24.456], [2.63, 7.197, 22.503], [9.641, 7.2, 22.504], [8.769, 7.122, 16.258], [7.88, 5.782, 22.985], [0.848, 7.506, 16.978], [2.628, 4.67, 22.701], [7.88, 0.532, 22.99], [4.383, 9.591, 24.514], [7.879, 9.592, 24.515], [0.883, 9.596, 24.52], [4.102, 4.86, 18.923], [1.428, 0.266, 13.692], [8.89, 1.249, 18.493], [5.394, 8.225, 17.063], [4.438, 6.973, 17.437], [6.845, 0.598, 13.764], [6.561, 8.294, 18.436], [0.19, 4.589, 16.85], [6.698, 1.86, 16.163], [4.489, 8.497, 20.26], [4.667, 5.559, 14.051], [9.827, 7.653, 17.456], [5.264, 5.273, 15.539], [8.209, 1.15, 16.849], [3.064, 1.255, 18.458], [8.033, 2.236, 14.161], [4.411, 9.666, 13.039], [3.039, 5.901, 14.359], [7.884, 10.039, 16.825], [6.412, 3.892, 16.394], [2.673, 4.662, 17.298], [5.34, 9.95, 14.662], [9.302, 10.35, 13.206], [9.076, 5.182, 15.746], [9.672, 6.38, 18.775]]}, "structure_after_r2SCAN": {"cell_angstrom": [10.5, 10.5, 30.0], "elements": "Si Si Si O O Si O Si O O O O O Si O Si O Si O O O Si O O Si O O O O O Si Si Si O Si Si O Si O O O O Si O Si O O O O O Si Si O O O Si Si O O O Si O O Si O O O O O O O O O O Hf O Hf Hf Hf O O Hf O O O O O O Hf Hf O Hf Hf O O Hf Hf O O Hf Hf Hf O O O Hf O Hf O Hf Hf O O O O O Hf O O Hf O O O O O O O O O O Hf O O O O O Hf O O Hf O O O Hf O O V O O O O O O V V O V O Sc O O O Sc O Sc O Sc O", "tags": "011111111000010101011101111100100011001111100111110000000001000010010111211122221121122112212122121221212111221211121122111121211211222121222221111111111111111111111111", "positions_angstrom": [[6.223, 4.49, 6.849], [5.805, 4.259, 9.91], [8.305, 2.806, 10.828], [2.878, 2.114, 12.556], [8.457, 6.35, 13.369], [1.415, 5.653, 11.039], [9.704, 3.452, 10.388], [10.087, 6.568, 13.468], [1.986, 7.136, 10.711], [4.187, 0.811, 6.198], [7.568, 8.087, 6.3], [6.368, 3.982, 8.377], [7.666, 4.291, 6.101], [4.218, 9.677, 11.464], [9.73, 7.758, 7.781], [2.273, 1.506, 13.995], [4.166, 2.169, 8.393], [7.594, 10.045, 12.748], [9.373, 4.705, 8.036], [8.524, 2.294, 12.304], [0.259, 9.13, 11.576], [0.144, 9.596, 13.124], [4.89, 8.663, 6.654], [-0.063, 5.59, 14.705], [7.125, 7.063, 12.777], [5.304, 5.807, 9.981], [7.204, 7.086, 11.157], [7.19, 10.201, 11.199], [3.679, 10.112, 8.492], [10.27, 10.38, 7.509], [7.473, 0.145, 9.639], [9.988, 9.17, 8.523], [6.169, 7.696, 7.109], [6.127, 0.39, 8.674], [5.938, 7.293, 10.156], [3.593, 3.469, 11.962], [9.416, 6.224, 5.752], [9.2, 7.764, 6.246], [7.683, 3.539, 14.948], [2.499, 4.645, 11.714], [3.482, 1.15, 15.072], [0.028, 8.114, 13.839], [1.49, 8.675, 10.618], [8.571, 9.499, 9.2], [10.389, 3.931, 9.048], [4.928, 8.373, 10.795], [8.093, 1.627, 9.733], [7.106, 3.901, 10.798], [0.978, 5.001, 9.626], [7.201, 8.589, 13.281], [9.216, 4.729, 6.405], [3.746, 9.859, 6.872], [6.428, 7.874, 8.733], [5.076, 3.48, 6.244], [2.205, 9.547, 6.331], [0.645, 10.102, 6.176], [0.906, 2.618, 6.506], [0.977, 9.071, 9.143], [0.717, 1.18, 5.704], [4.569, 3.422, 10.648], [3.995, 2.358, 6.772], [5.842, 6.102, 6.811], [2.51, 2.918, 6.38], [4.596, 0.791, 9.155], [4.599, 0.615, 10.747], [0.59, 2.769, 8.126], [10.373, 3.712, 5.829], [2.661, 9.603, 11.128], [10.183, 8.895, 5.48], [5.702, 6.422, 13.224], [1.413, 2.733, 14.666], [4.573, 3.929, 13.212], [8.75, 4.4, 22.783], [5.498, 8.153, 15.407], [7.197, 4.594, 19.362], [0.189, 8.324, 20.646], [0.001, 0.265, 23.076], [5.25, 8.174, 24.173], [1.746, 2.927, 24.175], [5.25, 9.648, 22.784], [3.715, 2.958, 20.268], [8.643, 1.801, 20.436], [5.249, 1.675, 22.59], [-0.03, 1.011, 20.751], [3.464, 5.697, 20.928], [3.498, 1.63, 24.548], [-0.0, 1.636, 24.548], [3.477, 0.527, 21.021], [5.146, 1.63, 20.506], [8.749, 2.929, 24.176], [1.751, 9.65, 22.79], [8.954, 7.376, 20.582], [5.246, 2.926, 24.175], [9.083, 3.58, 19.671], [-0.0, 6.884, 24.549], [8.753, 8.178, 24.177], [3.869, 1.126, 17.38], [1.75, 1.678, 22.59], [4.107, 9.745, 16.674], [3.499, 0.264, 23.075], [3.497, 5.512, 23.069], [6.819, 9.587, 19.293], [5.253, 6.924, 22.586], [7.03, 0.452, 20.919], [6.995, 1.631, 24.546], [1.484, 4.479, 15.617], [5.267, 5.381, 19.09], [1.896, 1.658, 20.336], [7.0, 6.881, 24.542], [-0.001, 5.517, 23.072], [5.156, 7.02, 20.421], [-0.004, 4.078, 24.602], [6.73, 2.927, 20.307], [7.446, 4.22, 17.402], [0.226, 5.961, 12.109], [3.498, 4.072, 24.596], [0.117, 4.825, 18.999], [-0.084, 5.769, 20.893], [8.756, 1.68, 22.592], [1.75, 8.176, 24.175], [1.779, 6.019, 18.937], [4.694, 2.922, 17.728], [6.83, 8.29, 20.774], [8.645, 8.754, 19.05], [6.998, 4.073, 24.598], [9.087, 1.048, 15.898], [8.752, 9.65, 22.788], [7.141, 5.801, 20.947], [1.41, 3.482, 19.616], [5.249, 4.397, 22.783], [1.859, 7.249, 20.532], [5.242, 0.442, 18.849], [3.501, 6.879, 24.542], [1.748, 6.927, 22.588], [8.76, 6.93, 22.589], [7.95, 6.791, 16.324], [6.998, 5.512, 23.071], [-0.22, 7.826, 16.998], [1.746, 4.4, 22.787], [6.999, 0.262, 23.075], [3.502, 9.32, 24.6], [6.998, 9.322, 24.601], [0.002, 9.326, 24.605], [3.373, 4.497, 18.989], [1.256, 0.191, 13.663], [8.103, 0.93, 18.593], [4.729, 8.109, 16.92], [3.562, 7.021, 16.95], [6.813, 0.55, 13.761], [5.691, 8.05, 18.48], [-0.13, 4.457, 16.97], [6.328, 1.213, 16.288], [3.571, 8.196, 20.308], [4.551, 5.404, 14.144], [8.785, 7.726, 17.479], [5.234, 5.006, 15.575], [7.856, 0.572, 16.889], [2.322, 1.048, 18.483], [8.31, 1.906, 14.132], [4.434, 9.726, 13.032], [2.901, 5.643, 14.458], [7.656, 9.39, 16.949], [6.105, 3.35, 16.34], [2.581, 4.22, 17.142], [5.131, 10.102, 14.763], [9.171, 10.329, 13.186], [8.701, 4.98, 15.902], [8.845, 6.246, 18.79]]}, "run_times": ["melt and quench of 2 cells with the learned potential PET-MAD, 64 runs (168 atoms): 1,994 to 5,073 s each on 4 vCPUs (AMD EPYC, Intel Xeon).", "r²SCAN relaxation, 128 runs (168 atoms): 128 to 999 s each on 16 vCPUs (AMD EPYC, Intel Xeon).", "HSE06 single point, 4 runs (168 atoms): 721 to 1,553 s each on 16 vCPUs (AMD EPYC, Intel Xeon)."]}